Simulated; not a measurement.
{"formula": "AgAuF5", "space_group": "C2/c", "property": "altermagnetism and spin splitting", "method": {"name": "r²SCAN+rVV10", "program": "dft", "known_error": "Its classing of a given order agreed with a second analysis for all 137 antiferromagnets in our tests, so it is as sure as the calculated order and structure."}, "notes": ["The values leave out spin–orbit coupling.", "The remaining notes are on the crystal's structure and ground state.", "Without a U, the gap in r²SCAN+rVV10 of a compound with moments on an open d shell can be several times too narrow.", "r²SCAN+rVV10 can choose the wrong magnetic order, or give one to a crystal that really has none."], "caution": "Some of these results are doubtful; see the notes after them.", "structure": {"cell": {"a": 6.434, "b": 7.357, "c": 7.851, "beta": 90.61}, "sites": [["Ag", "4a", 0, 0, 0], ["Au", "4e", 0, 0.4303, 0.25], ["F", "4e", 0, 0.9179, 0.25], ["F", "8f", 0.1362, 0.2423, 0.3814], ["F", "8f", 0.1432, 0.395, 0.8935]], "relaxed_in": "r²SCAN+rVV10", "starting_structure": "a calculated one from the Alexandria database"}, "values": {"is_altermagnet": false, "largest_spin_moment_within_a_sphere_μB": 0.44, "best_other_order_less_best_altermagnet_meV_per_magnetic_atom": -0.8}, "ground_state": {"method": "r²SCAN+rVV10", "program": "dft", "energy_above_hull_meV_per_atom": 37, "magnetic_order": "antiferromagnetic"}, "notes_on_the_results": {"notes": ["In the calculated order, spins are opposed in all of the Ag–Ag pairs at 3.93 Å and in all at 4.89 Å. The real crystal's pattern can be another.", "It isn't an altermagnet, since a translation takes one spin's atoms to the other's, which makes the two spins' bands the same at every k-point. Of the orders that were searched, the best altermagnet lies within 1 meV per Ag of it, which is too close to rank. That compares the best order of each sort on the structure and k-points of the search's rougher runs, and so leaves out what each gains by relaxing.", "The remaining notes are on the crystal's structure and ground state.", "Another structure of this formula, one built by analogy with a form of CuAuF₅, in space group P-1, lies 30 meV per atom below the crystal."]}}